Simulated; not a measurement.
{"formula": "C4H2O4Pb", "space_group": "P2_1/c", "property": "electric field gradients and quadrupole couplings", "method": {"name": "r²SCAN+rVV10", "program": "dft", "known_error": "In our tests on 74 crystals, 83 quadrupole couplings of various elements lay typically 10% from the measured ones, and within 25% four times in five, though small ones can be far off."}, "notes": ["The gradients are for atoms at rest. Vzz is the tensor's principal value of largest size. A coupling is the size of eQVzz/h, for the isotope's tabulated quadrupole moment Q (Stone, IAEA, INDC(NDS)-0833, 2021). A site's number counts its element's sites in the structure's order.", "Spin–orbit coupling is left out, which can move the gradients at and beside Pb. In our tests it moved some heavy elements' by next to nothing, and Bi's in Bi₂Se₃ by over half.", "We haven't compared a gradient at Pb with measurement, so the known error doesn't cover it.", "Our tests had no ²H. Where water or a CH₃, NH₃ or NH₄ group turns, a measured coupling is an average, and can be far smaller.", "The remaining notes are on the crystal's structure and ground state.", "The gap in r²SCAN+rVV10 is typically 20 to 30% too narrow, by our tests."], "caution": "Some of these results are doubtful; see the notes after them.", "structure": {"cell": {"a": 9.682, "b": 6.851, "c": 8.215, "beta": 110.54}, "sites": [["Pb", "4e", 0.0885, 0.185, 0.3969], ["H", "4e", 0.4342, 0.7238, 0.493], ["H", "4e", 0.516, 0.5681, 0.7763], ["C", "4e", 0.2022, 0.6356, 0.4053], ["C", "4e", 0.301, 0.0468, 0.259], ["C", "4e", 0.3559, 0.6412, 0.5336], ["C", "4e", 0.4021, 0.557, 0.6903], ["O", "4e", 0.1184, 0.721, 0.8951], ["O", "4e", 0.1643, 0.0081, 0.8006], ["O", "4e", 0.1656, 0.068, 0.1592], ["O", "4e", 0.3456, 0.1073, 0.4131]], "relaxed_in": "r²SCAN+rVV10", "starting_structure": "a measured one from the Crystallography Open Database"}, "values": {"sites": {"Pb": {"Vzz_1e21_V_per_m2": -18.8, "asymmetry": 0.82}, "H1": {"Vzz_1e21_V_per_m2": 2.69, "asymmetry": 0.05, "isotope": "2H", "quadrupole_coupling_size_MHz": 0.186, "highest_NQR_line_MHz": 0.142}, "H2": {"Vzz_1e21_V_per_m2": 2.82, "asymmetry": 0.06, "isotope": "2H", "quadrupole_coupling_size_MHz": 0.195, "highest_NQR_line_MHz": 0.149}, "C1": {"Vzz_1e21_V_per_m2": 4.1, "asymmetry": 0.37}, "C2": {"Vzz_1e21_V_per_m2": 3.73, "asymmetry": 0.49}, "C3": {"Vzz_1e21_V_per_m2": 3.75, "asymmetry": 0.41}, "C4": {"Vzz_1e21_V_per_m2": 2.33, "asymmetry": 0.62}, "O1": {"Vzz_1e21_V_per_m2": -11.2, "asymmetry": 0.65, "Vzz_axis": "at 87° to its shortest bond (to C)", "isotope": "17O", "quadrupole_coupling_size_MHz": 6.91, "highest_NQR_line_MHz": 1.94}, "O2": {"Vzz_1e21_V_per_m2": -12.4, "asymmetry": 0.64, "Vzz_axis": "at 87° to its shortest bond (to C)", "isotope": "17O", "quadrupole_coupling_size_MHz": 7.67, "highest_NQR_line_MHz": 2.15}, "O3": {"Vzz_1e21_V_per_m2": -9.85, "asymmetry": 1.0, "isotope": "17O", "quadrupole_coupling_size_MHz": 6.1, "highest_NQR_line_MHz": 1.61}, "O4": {"Vzz_1e21_V_per_m2": -11.7, "asymmetry": 0.49, "Vzz_axis": "at 85° to its shortest bond (to C)", "isotope": "17O", "quadrupole_coupling_size_MHz": 7.21, "highest_NQR_line_MHz": 2.07}}}, "ground_state": {"method": "r²SCAN+rVV10", "program": "dft", "energy_above_hull_meV_per_atom": 207, "magnetic_order": "none"}, "notes_on_the_results": {"notes": ["By Löwdin's projections, O1's p orbital along the axis of Vzz holds 1.78 electrons, and the two across it 1.51 each on average; O2's p orbital along the axis of Vzz holds 1.81 electrons, and the two across it 1.51 each on average; O4's p orbital along the axis of Vzz holds 1.78 electrons, and the two across it 1.51 each on average. These counts move charge from anions to cations, so they compare only between sites with like neighbours, and to about 0.03 electron. In our tests such counts followed large changes of a gradient, but not always those of about 10%.", "Where the asymmetry is near 1, Vzz's sign and axis say little."]}, "run_times": {"this_property": ["r²SCAN+rVV10 single point with electric field gradients (44 atoms, 80 k-points): 17 s on 16 vCPUs (AMD EPYC).", "r²SCAN+rVV10 single point (44 atoms, 80 k-points): 31 s on 16 vCPUs (AMD EPYC).", "Together these used 13 vCPU-minutes."]}}